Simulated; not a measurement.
{"formula": "BaTb2Te4", "space_group": "Pnma", "property": "band gap", "method": {"name": "HSE06, without phonons or spin–orbit coupling, but for the values that name the coupling", "program": "our DFT code", "known_error": "In our tests on six semiconductors with 4f electrons in the core, HSE06's gap was narrower than the measured one, mostly an edge of absorption, by 0.35 eV on average and by up to 0.6."}, "notes": ["Real 4f levels can lie within the gap, and absorb light below it.", "The remaining notes are on the crystal's structure and ground state.", "Tb is calculated as trivalent, with its 4f electrons held in the core, so their moment and levels are left out. Its PAW file is pslibrary's, regenerated with an added f projector that was set by agreement with VASP.", "The ground state's values with spin–orbit coupling are our DFT code's without it, plus the changes that VASP finds in r²SCAN, since our DFT code can't add it with our PAW files that hold 4f electrons in the core."], "caution": "The crystal's structure or ground state is in some doubt; see the notes after the results.", "structure": {"cell": {"a": 13.714, "b": 4.462, "c": 16.214}, "sites": [["Ba", "4c", 0.2387, 0.25, 0.1694], ["Tb", "4c", 0.0598, 0.25, 0.3909], ["Tb", "4c", 0.0812, 0.25, 0.9035], ["Te", "4c", 0.0911, 0.25, 0.5769], ["Te", "4c", 0.2952, 0.25, 0.8382], ["Te", "4c", 0.3718, 0.25, 0.5291], ["Te", "4c", 0.4731, 0.25, 0.2839]], "relaxed_in": "r²SCAN+rVV10", "starting_structure": "a measured one from the Crystallography Open Database"}, "values": {"band_gap_eV": 1.34, "gap_type": "direct", "valence_top_at": "Γ", "conduction_bottom_at": "Γ", "least_direct_gap_eV": 1.34, "band_gap_with_spin_orbit_eV": 1.12, "least_direct_gap_with_spin_orbit_eV": 1.12}, "ground_state": {"method": "r²SCAN+rVV10", "program": "our DFT code", "energy_above_hull_meV_per_atom": 0, "band_gap_eV": 1.02, "band_gap_with_spin_orbit_eV": 0.8, "magnetic_order_without_4f_moments": "none"}, "notes_on_the_results": {"notes": ["The gap with spin–orbit coupling is HSE06's, less the 0.22 eV that the coupling takes from the gap in VASP's r²SCAN on this structure. That is only an estimate, and may be too wide, since VASP's band edges weren't searched for. The least direct gap with it is estimated in the same way. The coupling can't be added in our DFT code, since our PAW files with 4f electrons in the core are only scalar-relativistic.", "The remaining notes are on the crystal's structure and ground state.", "The ground state's band edges weren't searched for again with spin–orbit coupling, so its gap with that may be too wide."]}, "run_times": {"this_property": ["Our DFT code, HSE06 single point with band energies (28 atoms, 6 k-points, bands at 5 k-points): 6.5 min on 32 vCPUs (AMD EPYC)."]}}